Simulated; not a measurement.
{"formula": "CuIn5Te8", "space_group": "P-42m", "property": "infrared spectrum", "method": {"name": "r²SCAN+rVV10, from the harmonic vibrations at Γ and the Born charges, with the response to a field in r²SCAN", "program": "dft", "known_error": "In our tests of r²SCAN on 200 measured infrared and Raman lines of 41 crystals, half of the frequencies were within 1.6% and nine in ten within 7%, soft ones worst, but no intensity was compared with a measurement."}, "notes": ["By symmetry, the optical modes are 5A1 + 3B1, seen in Raman spectra alone; 6B2 + 11E, seen in both Raman and infrared spectra; and 3A2, seen in neither.", "Only a few kinds of bond are examined in naming a mode's motion, so it may also stretch others.", "The lines are at their harmonic, transverse frequencies. Stability away from Γ wasn't calculated. Intensities are areas, averaged over directions and for a mole of the formula as it's written. A relative one has the largest as 100, and is null where symmetry forbids the line. Brackets give the direction of the field that is absorbed. Only the main shares of the kinetic energy are given.", "The values leave out spin–orbit coupling.", "The remaining notes are on the crystal's structure and ground state.", "r²SCAN+rVV10 puts Cu's and Ag's filled d levels too high, so such a compound's gap is typically 0.6 to 1.1 eV too narrow, and can close.", "With spin–orbit coupling a gap in r²SCAN+rVV10 is usually too narrow, so it needn't be nearer the real one than the gap without."], "values": {"infrared_active_lines": 17, "strongest_line_cm-1": 171, "its_intensity_km_per_mol": 593, "total_intensity_km_per_mol": 1795, "highest_polar_longitudinal_frequency_cm-1": 191, "lines": [{"frequency_cm-1": 34, "symmetry": "E (⊥ c)", "relative_intensity": 0, "raman_active": true, "kinetic_energy": "Te 56%, In 34%"}, {"frequency_cm-1": 41, "symmetry": "E (⊥ c)", "relative_intensity": 0, "raman_active": true, "kinetic_energy": "Te 55%, In 41%"}, {"frequency_cm-1": 42, "symmetry": "A2", "relative_intensity": null, "raman_active": false, "kinetic_energy": "In 50%, Te 50%"}, {"frequency_cm-1": 46, "symmetry": "E (⊥ c)", "relative_intensity": 2, "raman_active": true, "kinetic_energy": "Te 58%, In 38%"}, {"frequency_cm-1": 57, "symmetry": "B1", "relative_intensity": null, "raman_active": true, "kinetic_energy": "In 58%, Te 42%"}, {"frequency_cm-1": 58, "symmetry": "E (⊥ c)", "relative_intensity": 1, "raman_active": true, "kinetic_energy": "Te 65%, In 35%"}, {"frequency_cm-1": 59, "symmetry": "A1", "relative_intensity": null, "raman_active": true, "kinetic_energy": "Te 67%, In 33%"}, {"frequency_cm-1": 59, "symmetry": "B2 (∥ c)", "relative_intensity": 0, "raman_active": true, "kinetic_energy": "Te 60%, Cu 27%"}, {"frequency_cm-1": 68, "symmetry": "E (⊥ c)", "relative_intensity": 0, "raman_active": true, "kinetic_energy": "Te 58%, In 38%"}, {"frequency_cm-1": 74, "symmetry": "B2 (∥ c)", "relative_intensity": 4, "raman_active": true, "kinetic_energy": "Te 60%, In 29%"}, {"frequency_cm-1": 98, "symmetry": "A1", "relative_intensity": null, "raman_active": true, "kinetic_energy": "Te 100%"}, {"frequency_cm-1": 103, "symmetry": "B2 (∥ c)", "relative_intensity": 1, "raman_active": true, "kinetic_energy": "Te 87%"}, {"frequency_cm-1": 117, "symmetry": "A1", "relative_intensity": null, "raman_active": true, "kinetic_energy": "Te 97%"}, {"frequency_cm-1": 124, "symmetry": "A2", "relative_intensity": null, "raman_active": false, "kinetic_energy": "Te 96%", "motion": "stretches In–Te"}, {"frequency_cm-1": 134, "symmetry": "B1", "relative_intensity": null, "raman_active": true, "kinetic_energy": "Te 97%", "motion": "stretches In–Te"}, {"frequency_cm-1": 134, "symmetry": "A1", "relative_intensity": null, "raman_active": true, "kinetic_energy": "Te 100%"}, {"frequency_cm-1": 134, "symmetry": "B2 (∥ c)", "relative_intensity": 0, "raman_active": true, "kinetic_energy": "Cu 51%, Te 48%", "motion": "stretches Cu–Te"}, {"frequency_cm-1": 136, "symmetry": "E (⊥ c)", "relative_intensity": 74, "raman_active": true, "kinetic_energy": "Te 54%, In 44%", "motion": "stretches In–Te"}, {"frequency_cm-1": 146, "symmetry": "E (⊥ c)", "relative_intensity": 0, "raman_active": true, "kinetic_energy": "In 55%, Te 41%", "motion": "stretches In–Te"}, {"frequency_cm-1": 155, "symmetry": "E (⊥ c)", "relative_intensity": 2, "raman_active": true, "kinetic_energy": "Cu 67%, Te 27%", "motion": "stretches Cu–Te"}, {"frequency_cm-1": 156, "symmetry": "B2 (∥ c)", "relative_intensity": 35, "raman_active": true, "kinetic_energy": "Te 54%, In 45%", "motion": "stretches In–Te"}, {"frequency_cm-1": 168, "symmetry": "E (⊥ c)", "relative_intensity": 22, "raman_active": true, "kinetic_energy": "In 59%, Te 40%", "motion": "stretches In–Te"}, {"frequency_cm-1": 171, "symmetry": "E (⊥ c)", "relative_intensity": 100, "raman_active": true, "kinetic_energy": "In 58%, Te 42%", "motion": "stretches In–Te"}, {"frequency_cm-1": 172, "symmetry": "A2", "relative_intensity": null, "raman_active": false, "kinetic_energy": "Te 54%, In 46%", "motion": "stretches In–Te"}, {"frequency_cm-1": 176, "symmetry": "E (⊥ c)", "relative_intensity": 4, "raman_active": true, "kinetic_energy": "In 56%, Te 44%", "motion": "stretches In–Te"}, {"frequency_cm-1": 180, "symmetry": "B1", "relative_intensity": null, "raman_active": true, "kinetic_energy": "Te 60%, In 40%", "motion": "stretches In–Te"}, {"frequency_cm-1": 180, "symmetry": "B2 (∥ c)", "relative_intensity": 55, "raman_active": true, "kinetic_energy": "In 71%, Te 29%", "motion": "stretches In–Te"}, {"frequency_cm-1": 191, "symmetry": "A1", "relative_intensity": null, "raman_active": true, "kinetic_energy": "In 64%, Te 36%", "motion": "stretches In–Te"}]}, "structure": {"cell": {"a": 6.21, "c": 12.395}, "sites": [["Cu", "1a", 0, 0, 0], ["In", "1b", 0.5, 0.5, 0.5], ["In", "4m", 0, 0.5, 0.2382], ["Te", "4n", 0.2244, 0.2244, 0.3845], ["Te", "4n", 0.258, 0.258, 0.8984]], "relaxed_in": "r²SCAN+rVV10", "starting_structure": "a guess, made by putting other elements into another crystal's structure, and relaxing or resizing it with learned potentials"}, "ground_state": {"method": "r²SCAN+rVV10", "program": "dft", "energy_above_hull_meV_per_atom": 7, "magnetic_order": "none"}, "notes_on_the_results": {"notes": ["The Born charges, as means over directions and each element's atoms, are 0.75 for Cu, 2.81 for In and −1.85 for Te. A line's dipole needn't follow from the mean Born charges, since their principal values run from −2.67 to −0.66 for Te.", "The remaining notes are on the crystal's structure and ground state.", "The crystal lies 7 meV per atom above another structure of this formula, one from the Materials Project in space group C2."]}, "run_times": {"this_property": ["r²SCAN+rVV10 finite-difference Γ-point phonons with their ground state (14 atoms, 72 k-points): 4.1 min on 16 vCPUs (Intel Xeon).", "r²SCAN DFPT permittivity and Born charges with their ground state (14 atoms, 72 k-points, further k-points of its own for the field's response): 3.2 min on 16 vCPUs (Intel Xeon).", "Together these used 1.9 vCPU-hours."]}}